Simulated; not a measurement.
{"formula": "Cs2PaW3O12", "space_group": "R-3m", "property": "orbital make-up of the electronic states", "method": {"name": "r²SCAN, with Löwdin's projections of the states", "program": "our DFT code", "known_error": "In our tests on 61 crystals, our DFT code and VASP agreed within 0.05 eV on a centre and 1 point on a share nine times in ten, but another choice of orbitals often changes a share by 10 to 60% of itself, and typically moves a centre by 0.1 eV, or by 0.3 for an early metal's d and 0.7 for a metal's p."}, "notes": ["Our DFT code projects the states on free atoms' orbitals, made orthogonal by Löwdin's method, and our own script averages over energy, so counts and shares are approximate.", "A shell's centre is the mean energy of the middle 80% of its filled states, over all its element's atoms, and its marks are the means around their 10% and 90% points. Its count includes its share of the bonds, so a formally empty shell has one too.", "What a shell has below the lowest energy that is counted, as in the 2s bands of N, O and F, is left out, so its count can be short.", "Energies are from the Fermi level, and states are counted down to −12 eV, or −17 for Cs 5p. A shell may have gaps between its marks, so its centre is a mean and needn't be a level. Weight in a distant band can pull a mark far out, and the centre too.", "In reality the 5f states of Pa are much changed by spin–orbit coupling and by correlation, which are left out, so their figures are only a rough guide.", "Densities of states are of both spins, and are converged to about 5%, except beside narrow peaks and in dips. Those at the Fermi level are averaged over about 0.1 eV, so beside a steep edge they take in its tail.", "The empty d shell of Cs isn't projected on, though those of Ca, Sr and Ba are. So the other atoms' figures take in part of that weight, and can read up to about a fifth higher than they would beside one of those three.", "The rest of the states lies in shells that aren't named, such as most elements' outer s, or in no orbital, as between the atoms. Most metals' empty p shells aren't projected on, so their neighbours' counts and shares take in part of that weight.", "The d shell of Pa is wide enough to take in part of the neighbours' states, so its weight in the filled states and at the Fermi level can be too high.", "These states are calculated without spin–orbit coupling, which would split Cs 5p and W 5d.", "The remaining notes are on the crystal's structure and ground state.", "Few compounds of Pa have been made, so a missing competing phase is likelier than usual."], "structure": {"cell": {"a": 7.352, "c": 18.983}, "sites": [["Cs", "6c", 0, 0, 0.3809], ["Pa", "3a", 0, 0, 0], ["W", "9d", 0.5, 0, 0.5], ["O", "18h", 0.1223, 0.8777, 0.1791], ["O", "18h", 0.1386, 0.8614, 0.9328]], "relaxed_in": "r²SCAN", "starting_structure": "a calculated one from the Alexandria database"}, "values": {"filled_shells": {"Cs 5p": {"electrons_per_atom": 6.0, "centre_eV": -9.45, "lower_mark_eV": -9.6, "upper_mark_eV": -8.9}, "Pa 6d": {"electrons_per_atom": 1.6, "centre_eV": -5.87, "lower_mark_eV": -8.1, "upper_mark_eV": -4.1}, "Pa 5f": {"electrons_per_atom": 1.5, "centre_eV": -4.31, "lower_mark_eV": -6.6, "upper_mark_eV": -1.2}, "W 5d": {"electrons_per_atom": 3.1, "centre_eV": -6.94, "lower_mark_eV": -9.1, "upper_mark_eV": -3.4}, "O 2p": {"electrons_per_atom": 4.8, "centre_eV": -5.27, "lower_mark_eV": -8.0, "upper_mark_eV": -3.5}}, "states_at_the_fermi_level_per_eV_per_atom": 0.37, "mean_states_per_eV_per_atom_in_ranges_from_the_fermi_level": {"−1.5 to 0 eV": 0.037, "−0.3 to 0 eV": 0.19, "0 to 0.3 eV": 0.67, "0 to 1.5 eV": 0.57}, "shares_at_the_fermi_level_percent": {"W 5d": 65, "O 2p": 19, "Pa 5f": 12, "Pa 6d": 1, "the rest": 3}, "states_at_the_fermi_level_per_eV_per_atom_of_its_element": {"Pa 6d": 0.039, "Pa 5f": 0.8, "W 5d": 1.47, "O 2p": 0.11}}, "ground_state": {"method": "r²SCAN", "program": "our DFT code", "energy_above_hull_meV_per_atom": 24, "magnetic_order": "none"}, "notes_on_the_results": {"notes": ["Within 1.5 eV of the Fermi level the density of states, per eV and atom and averaged over about 0.1 eV, is highest (0.86) at +1.05 eV. Unaveraged, it is under 0.002, as in a gap or a very light band, from about −2.73 to −0.33 eV.", "The remaining notes are on the crystal's structure and ground state.", "The ground state's Fermi level lies about 0.2 eV above a gap of about 2.5 eV, with 1 electron between them for every 18 atoms."]}, "run_times": {"this_property": ["Our DFT code, r²SCAN single point with density of states, 3 runs (18 atoms, 11×11×11 k-mesh for the density of states, spin-polarised): from 81 s to 3.2 min (both of those: 6×6×6 k-mesh) on 16 vCPUs (Intel Xeon), summing to 6.7 min."]}}